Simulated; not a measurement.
{"material": "amorphous SiO₂/largely crystalline HfO₂ with an oxide layer of 50% Dy and 50% Mg", "family": "dipole layers between amorphous silica and largely crystalline hafnia", "design": {"dopant": "Mg", "codopant": "Dy", "share": 50}, "added_cations_1e14_per_cm2": {"Dy": 3.63, "Mg": 3.63}, "method": "Learned potentials made this structure. NEP89 quenched the two films, and PET-MAD relaxed them, and then, with every mass set to 25 u, melted the middle of the stack at 5000 K, held it at 3200 K for 4.5 ps, cooled it to 1400 K in 9 ps and then to 100 K, and relaxed it. r²SCAN in our DFT code at 500 eV (PAW, Γ point, dipole correction) then relaxed it for up to 12 steps, towards 0.12 eV/Å. Atoms tagged 0 stayed where the potentials put them, and those tagged 2 moved as one body. The undoped stacks' and crystalline oxides' values were calculated beforehand in our DFT code, with the same PAW files. A threshold shift is the vacuum step of a blank, which is the same stack with a layer of HfO₂, less this stack's. The learned potential is poor for open 4f shells, so it melted Y in place of Dy, and only the DFT relaxation tells the two apart. There Dy is trivalent, with its 4f electrons held in the core, so their levels are left out of the gap.", "check_against_measurements": "This method missed its check: for six elements, differences between mean shifts were 0.32 V off, where 0.25 was allowed and predicting no change gives 0.44. That supports a large change's direction, and not its size. The other quantities are unchecked. Measured with Dy alone, in other stacks: about −0.25 V from a 1 nm cap, of which an unknown share reached the interface (Van Elshocht et al., Journal of Vacuum Science and Technology B 27, 209, 2009).", "limits": "There is no silicon channel, gate metal or fixed charge, and the layer was put at the interface by hand. The potentials have no explicit long-range electrostatics. PET-MAD's energies favour large dipoles more than r²SCAN's do, so it probably exaggerates differences between layers. The slab's free faces can set its gap. The melt's height is fixed by an assumed volume for each oxide, which the added thickness mostly repeats.", "note": "This is one small glass. Its step scatters from glass to glass by 0.6 to 1.2 V, depending on the layer, so only the mean of many is a prediction. A state's shares are as our DFT code divides it among the atoms, and another division would give other shares.", "caution": "Some of these results are doubtful; see the notes after them.", "zero_of_the_shifts": "The blank only adds HfO₂ to HfO₂, which should shift nothing, yet its vacuum step lies 0.26 ± 0.05 V from that of the stack with no layer, for an unknown cause. So the zero of these shifts is unsure by about that much, and those from the blank were mostly more negative than the measured ones.", "threshold_shift_of_all_cells_V": {"mean": -0.388, "standard_error": 0.078, "cells": 128, "mean_from_the_stack_with_no_layer": -0.124}, "r2SCAN": {"vacuum_step_hafnia_less_silica_eV": -1.093, "slab_gap_eV": 4.2, "highest_filled_state_shares": {"O": 0.94, "Si": 0.0, "Hf": 0.04, "Mg": 0.0, "Dy": 0.01}, "lowest_empty_state_shares": {"O": 0.39, "Si": 0.0, "Hf": 0.6, "Mg": 0.0, "Dy": 0.0}, "threshold_shift_V": -0.906, "largest_force_left_eV_per_angstrom": 0.089, "dopants": {"Dy": {"effective_coordination_number": 5.56, "oxygen_bond_angstrom": 2.289, "share_of_its_oxygens_on_Si": 0.26, "share_of_its_oxygens_on_Hf": 0.68}, "Mg": {"effective_coordination_number": 4.34, "oxygen_bond_angstrom": 2.012, "share_of_its_oxygens_on_Si": 0.38, "share_of_its_oxygens_on_Hf": 0.62}}, "Si_O_Si_bridges": 44, "oxygens_on_one_Si": 8, "O_O_bonds": 0}, "HSE06_on_that_structure": {"vacuum_step_hafnia_less_silica_eV": -1.198, "slab_gap_eV": 5.184}, "structure_from_the_learned_potentials": {"cell_angstrom": [10.5, 10.5, 28.0], "elements": "O O O O Si O O Si O O O Si O O Si O O Si O O O O O O O O O O Si O Si O Si O O Si O Si O O O O Si O Si O O Si O O Si Si Si O O Si O O O O O Si Si O Si Si O Si Si Si O O O O O O O O O O O Hf Hf O Hf Hf O O O O O O O O O O O O O Hf O Hf O Hf O O O Hf O O O O Hf O O O O O Hf O Hf O Hf Hf Hf Hf Hf Hf Hf Hf O O O Hf Hf O O Hf O O O Hf O Hf O Mg Dy O O O Mg Mg Dy O Dy O Mg Dy O O O O", "tags": "101111010100111100110011010010011000100010010101010101110000000101001001112111112221212111222121222222121211122211112212112111112122122222221112111111111111111111", "positions_angstrom": [[0.9, 1.918, 9.67], [8.316, 8.392, 5.233], [2.704, 6.964, 15.556], [1.83, 8.179, 17.796], [10.209, 2.542, 10.598], [10.102, 5.564, 12.531], [6.318, 6.711, 5.055], [4.896, 2.384, 11.366], [1.421, 1.264, 5.308], [6.822, 0.453, 9.823], [6.534, 1.057, 5.733], [5.37, 5.598, 5.746], [4.635, 9.503, 10.162], [4.144, 5.028, 9.365], [8.723, 8.768, 11.224], [9.878, 4.015, 14.768], [9.181, 1.003, 5.375], [1.27, 0.757, 8.605], [7.911, 9.969, 11.982], [8.952, 1.563, 11.046], [0.269, 9.429, 5.509], [5.67, 9.144, 5.541], [8.353, 7.419, 12.085], [3.387, 7.491, 8.903], [2.613, 5.385, 7.349], [7.634, 4.811, 11.883], [7.86, 4.992, 7.911], [8.038, 2.604, 7.091], [4.195, 5.308, 10.956], [3.978, 0.631, 5.509], [2.709, 4.539, 5.965], [9.168, 6.051, 10.01], [3.806, 8.118, 10.35], [3.137, 3.019, 6.262], [5.168, 0.045, 7.807], [8.206, 8.943, 8.133], [1.409, 9.93, 9.521], [0.126, 0.5, 5.892], [1.202, 4.577, 5.373], [2.591, 0.856, 7.679], [3.567, 2.1, 12.172], [9.595, 8.329, 7.555], [6.825, 8.054, 5.816], [4.657, 6.908, 11.099], [2.78, 1.459, 6.178], [4.667, 1.724, 9.882], [8.992, 4.563, 5.571], [8.804, 5.844, 11.601], [10.44, 6.802, 5.581], [2.897, 5.187, 11.86], [10.389, 5.257, 6.054], [1.266, 9.55, 11.113], [3.793, 6.082, 8.19], [10.324, 8.816, 11.278], [9.491, 3.613, 9.626], [7.508, 0.869, 11.224], [3.939, 5.173, 5.078], [8.042, 10.459, 7.568], [7.034, 8.044, 7.445], [0.086, 0.824, 7.504], [4.993, 6.322, 7.147], [9.786, 8.22, 5.939], [7.77, 4.099, 6.561], [8.193, 8.732, 9.711], [9.235, 4.966, 8.78], [5.273, 0.293, 9.381], [6.305, 4.276, 5.903], [5.329, 0.082, 6.184], [0.09, 5.298, 14.084], [7.97, 1.132, 6.456], [10.423, 5.112, 7.688], [2.518, 8.447, 11.319], [1.899, 2.284, 14.46], [10.098, 3.624, 19.222], [5.8, 7.099, 22.891], [4.514, 3.682, 19.304], [4.682, 5.385, 16.924], [7.229, 3.712, 18.468], [7.14, 5.723, 16.889], [5.01, 8.101, 16.982], [8.562, 1.848, 21.129], [1.842, 8.845, 22.518], [4.429, 0.096, 21.418], [7.569, 9.313, 18.08], [9.676, 3.598, 21.418], [6.013, 5.131, 18.707], [5.84, 5.342, 20.935], [9.16, 0.202, 14.802], [9.919, 8.771, 16.986], [9.899, 7.15, 19.265], [8.242, 7.094, 22.944], [2.99, 0.095, 22.942], [3.313, 5.346, 21.13], [2.21, 1.75, 18.368], [0.549, 7.098, 22.89], [4.694, 0.001, 19.195], [5.8, 3.595, 22.893], [0.592, 8.844, 20.933], [2.99, 3.595, 22.945], [1.842, 5.345, 22.517], [8.241, 0.095, 22.942], [7.094, 8.844, 22.519], [5.183, 4.052, 11.462], [1.842, 1.843, 22.518], [4.706, 3.398, 14.34], [0.59, 5.346, 20.931], [4.87, 5.975, 14.076], [8.42, 7.311, 17.579], [7.583, 8.059, 15.782], [3.313, 1.847, 21.129], [8.564, 8.845, 21.129], [8.562, 5.346, 21.128], [0.384, 5.412, 18.767], [1.694, 4.962, 14.103], [4.994, 0.325, 14.381], [4.418, 7.11, 19.296], [8.241, 3.597, 22.945], [5.84, 1.837, 20.936], [6.339, 4.526, 13.459], [0.59, 1.837, 20.934], [5.747, 1.827, 15.282], [7.345, 5.989, 14.284], [7.093, 1.844, 22.52], [5.824, 8.753, 18.792], [5.94, 6.754, 15.66], [3.35, 6.888, 17.576], [4.136, 1.861, 18.626], [1.066, 8.164, 15.847], [4.427, 3.597, 21.422], [0.315, 1.798, 18.759], [2.99, 7.095, 22.943], [5.841, 8.843, 20.935], [9.998, 0.087, 19.233], [9.679, 0.096, 21.416], [7.093, 5.345, 22.52], [3.313, 8.846, 21.128], [0.55, 3.597, 22.887], [4.428, 7.097, 21.419], [5.8, 0.097, 22.891], [0.549, 0.096, 22.89], [9.792, 1.794, 17.006], [8.663, 0.058, 16.671], [7.088, 1.254, 16.643], [9.678, 7.096, 21.416], [9.663, 5.605, 17.239], [8.528, 7.516, 14.174], [8.387, 3.746, 16.633], [0.351, 2.951, 12.014], [7.235, 3.189, 14.688], [7.003, 6.996, 19.009], [2.172, 3.473, 12.652], [3.028, 6.336, 13.578], [2.953, 0.497, 13.739], [1.682, 9.639, 14.876], [10.313, 1.872, 14.017], [10.35, 6.834, 14.71], [0.371, 8.856, 18.924], [3.161, 3.982, 15.736], [6.357, 1.8, 11.955], [4.356, 2.281, 16.718], [2.094, 5.237, 17.814], [1.363, 0.196, 12.198]]}, "structure_after_r2SCAN": {"cell_angstrom": [10.5, 10.5, 28.0], "elements": "O O O O Si O O Si O O O Si O O Si O O Si O O O O O O O O O O Si O Si O Si O O Si O Si O O O O Si O Si O O Si O O Si Si Si O O Si O O O O O Si Si O Si Si O Si Si Si O O O O O O O O O O O Hf Hf O Hf Hf O O O O O O O O O O O O O Hf O Hf O Hf O O O Hf O O O O Hf O O O O O Hf O Hf O Hf Hf Hf Hf Hf Hf Hf Hf O O O Hf Hf O O Hf O O O Hf O Hf O Mg Dy O O O Mg Mg Dy O Dy O Mg Dy O O O O", "tags": "101111010100111100110011010010011000100010010101010101110000000101001001112111112221212111222121222222121211122211112212112111112122122222221112111111111111111111", "positions_angstrom": [[0.881, 1.882, 9.703], [8.316, 8.392, 5.233], [2.611, 7.798, 15.11], [1.626, 8.612, 17.476], [10.189, 2.532, 10.625], [10.206, 5.707, 12.425], [6.318, 6.711, 5.055], [4.888, 2.464, 11.346], [1.421, 1.264, 5.308], [6.761, 0.435, 9.843], [6.534, 1.057, 5.733], [5.37, 5.598, 5.746], [4.538, 9.543, 10.147], [4.154, 5.008, 9.326], [8.765, 8.874, 11.21], [9.94, 4.415, 14.772], [9.181, 1.003, 5.375], [1.27, 0.757, 8.605], [7.893, 10.009, 11.991], [8.908, 1.555, 10.932], [0.269, 9.429, 5.509], [5.67, 9.144, 5.541], [8.392, 7.494, 12.002], [3.382, 7.512, 8.826], [2.613, 5.385, 7.349], [7.713, 4.916, 11.785], [7.86, 4.992, 7.911], [8.038, 2.604, 7.091], [4.235, 5.35, 10.895], [3.978, 0.631, 5.509], [2.709, 4.539, 5.965], [9.224, 6.128, 9.929], [3.817, 8.102, 10.274], [3.137, 3.019, 6.262], [5.168, 0.045, 7.807], [8.206, 8.943, 8.133], [1.436, 9.888, 9.462], [0.126, 0.5, 5.892], [1.202, 4.577, 5.373], [2.591, 0.856, 7.679], [3.559, 2.312, 12.186], [9.595, 8.329, 7.555], [6.825, 8.054, 5.816], [4.752, 6.932, 10.954], [2.78, 1.459, 6.178], [4.623, 1.756, 9.887], [8.992, 4.563, 5.571], [8.886, 5.944, 11.517], [10.44, 6.802, 5.581], [2.906, 5.287, 11.751], [10.389, 5.257, 6.054], [1.38, 9.5, 11.053], [3.793, 6.082, 8.19], [10.359, 8.98, 11.335], [9.53, 3.652, 9.661], [7.473, 0.898, 11.216], [3.939, 5.173, 5.078], [8.042, 10.459, 7.568], [7.034, 8.044, 7.445], [0.086, 0.824, 7.504], [4.993, 6.322, 7.147], [9.786, 8.22, 5.939], [7.77, 4.099, 6.561], [8.241, 8.798, 9.708], [9.235, 4.966, 8.78], [5.22, 0.32, 9.383], [6.305, 4.276, 5.903], [5.329, 0.082, 6.184], [0.146, 5.65, 14.019], [7.97, 1.132, 6.456], [10.423, 5.112, 7.688], [2.488, 8.247, 11.235], [1.95, 2.684, 14.415], [9.962, 4.069, 18.852], [5.567, 7.535, 22.556], [4.292, 4.149, 18.976], [4.469, 5.825, 16.571], [7.067, 4.184, 18.329], [6.925, 6.11, 16.703], [4.878, 8.5, 16.645], [8.329, 2.283, 20.793], [1.609, 9.28, 22.182], [4.196, 0.532, 21.083], [7.348, 9.714, 17.806], [9.443, 4.034, 21.083], [5.805, 5.571, 18.435], [5.608, 5.778, 20.6], [8.786, 0.631, 14.766], [9.703, 9.154, 16.742], [9.704, 7.58, 18.966], [8.009, 7.53, 22.608], [2.757, 0.531, 22.606], [3.08, 5.782, 20.794], [2.13, 2.32, 18.022], [0.316, 7.533, 22.554], [4.452, 0.372, 18.904], [5.567, 4.031, 22.558], [0.359, 9.28, 20.597], [2.757, 4.031, 22.61], [1.609, 5.781, 22.182], [8.008, 0.531, 22.606], [6.861, 9.28, 22.183], [5.242, 4.12, 11.39], [1.61, 2.279, 22.182], [4.785, 3.733, 14.297], [0.358, 5.782, 20.596], [4.896, 6.35, 13.718], [8.196, 7.721, 17.335], [7.421, 8.36, 15.503], [3.08, 2.282, 20.794], [8.331, 9.28, 20.793], [8.329, 5.782, 20.792], [0.232, 5.877, 18.419], [1.753, 5.369, 14.064], [4.972, 0.585, 14.34], [4.145, 7.548, 18.935], [8.008, 4.033, 22.61], [5.607, 2.273, 20.6], [6.378, 4.735, 13.324], [0.357, 2.272, 20.598], [5.807, 2.112, 15.132], [7.366, 6.134, 14.229], [6.86, 2.279, 22.184], [5.587, 9.149, 18.477], [5.801, 7.1, 15.357], [3.174, 7.362, 17.135], [4.068, 2.271, 18.394], [0.859, 8.766, 15.559], [4.194, 4.032, 21.086], [0.248, 2.279, 18.436], [2.757, 7.531, 22.608], [5.608, 9.279, 20.6], [9.802, 0.563, 18.793], [9.446, 0.532, 21.081], [6.86, 5.781, 22.184], [3.08, 9.281, 20.793], [0.317, 4.033, 22.552], [4.195, 7.533, 21.083], [5.567, 0.532, 22.556], [0.316, 0.532, 22.554], [9.795, 2.281, 16.654], [8.532, 0.527, 16.664], [7.015, 1.806, 16.705], [9.446, 7.532, 21.081], [9.459, 6.06, 16.965], [8.448, 7.715, 14.023], [8.241, 4.194, 16.457], [0.299, 2.926, 12.062], [7.333, 3.392, 14.484], [6.776, 7.442, 18.777], [2.093, 3.681, 12.594], [3.008, 6.702, 13.312], [2.915, 0.812, 13.777], [1.127, 10.537, 14.902], [10.269, 2.16, 14.313], [10.323, 7.232, 14.489], [0.167, 9.278, 18.606], [3.066, 4.177, 15.65], [6.332, 1.853, 11.932], [4.338, 2.522, 16.508], [1.898, 5.71, 17.376], [1.782, 0.094, 12.094]]}, "notes_on_the_results": {"known_limit": "Where our DFT code holds a lanthanide's 4f shell in the core, it uses pslibrary's PAW files with an added f projector. That projector was set by agreement with VASP, so a repeat in VASP isn't wholly independent. "}, "run_times": ["melt and quench of 2 cells with the learned potential PET-MAD, 64 runs (162 atoms): 2,444 to 7,464 s each on 4 vCPUs (AMD EPYC, Intel Xeon).", "r²SCAN relaxation in our DFT code, 128 runs (162 atoms): 111 to 1,557 s each on 16 vCPUs (AMD EPYC, Intel Xeon).", "HSE06 single point in our DFT code, 4 runs (162 atoms): 434 to 1,188 s each on 16 vCPUs (AMD EPYC, Intel Xeon)."]}